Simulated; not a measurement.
{"formula": "Ba3Ga10GeO20", "space_group": "C2/m", "property": "relaxed structure and formation energy", "method": {"name": "r²SCAN", "program": "dft", "known_error": "On oxides and halides in our tests, it missed measured formation enthalpies by 0.07 eV per atom and volumes by 1% on average. Its competing phases and elements may have used any of our builds. Put on one zero, their energies agreed within 0.13 meV per atom in nine of ten, but about one magnetic run in fifty ended in another state."}, "notes": ["A learned potential took the relaxation's first steps, and DFT finished it. No distortion of lower symmetry was looked for, except any that an order of spins or orbitals brings, so the crystal may be unstable against one.", "The hull is built from a list of measured and predicted phases of these elements, in the same method. Most of those were relaxed by a learned potential and then loosely by DFT, which in a few left the potential's cell as it was.", "A label such as Ba1 counts that element's sites, in the structure's order.", "The formation energy is relative to bcc Ba, α-Ga, diamond Ge and O₂ molecules.", "Our list of phases has no other structure of this formula, so none was compared.", "The gap in r²SCAN is typically 20 to 30% too narrow, by our tests."], "values": {"formation_energy_eV_per_atom": -2.319, "energy_above_hull_meV_per_atom": 0, "cohesive_energy_eV_per_atom": 5.12, "band_gap_eV": 3.6, "gap_is_direct": false, "least_direct_gap_eV": 3.65, "density_g_per_cm3": 5.51, "volume_Å3_per_atom": 13.31, "magnetic_order": "none", "dimensions_of_bonding": 3, "is_polar": false, "nearest_neighbours_Å": {"Ga–O": 1.81, "Ge–O": 1.87, "Ba–O": 2.63}, "neighbours": {"Ba1": "8 O (2 at 2.66, 4 at 2.81 and 2 at 3.25 Å) [4 more O at 3.74 Å]", "Ba2": "9 O at 2.63 to 3.30 Å [3 more O at 3.57 to 3.62 Å]", "Ga1": "6 O (2 at 1.95, 2 at 1.99 and 2 at 2.05 Å) [GaO₆ octahedron, angles 77 to 97°]", "Ga2 and Ga3": "4 O at 1.81 to 1.87 Å [GaO₄ tetrahedron, angles 102 to 120°]", "Ge": "6 O (2 at 1.87 and 4 at 1.92 Å) [GeO₆ octahedron, angles 84 to 96°]", "O1 and O6": "2 Ga at 1.81 to 1.83 Å (124 to 140° apart) and 2 Ba (1 at 2.66 to 2.73 and 1 at 3.25 to 3.30 Å)", "O2": "1 Ge at 1.87 Å, 2 Ga at 2.05 Å and 1 Ba at 2.63 Å", "O3": "2 Ga at 1.85 and 1.99 Å, 1 Ge at 1.92 Å and 1 Ba at 3.03 Å", "O4": "3 Ga (2 at 1.87 and 1 at 1.95 Å)", "O5": "2 Ga at 1.83 and 1.84 Å (119° apart) and 2 Ba at 2.80 and 2.81 Å"}, "shortest_distances_of_other_pairs_Å": {"Ga–Ge": 2.98, "Ga–Ga": 3.04, "Ba–Ga": 3.54}, "lowest_mixture_of_other_formulas": [{"formula": "BaGa4O7", "space_group": "P6_3/m", "share_of_atoms": 0.824, "formation_energy_eV_per_atom": -2.316, "structure_is_by_analogy": true}, {"formula": "BaGa2Ge2O8", "space_group": "P2_1/c", "share_of_atoms": 0.128, "formation_energy_eV_per_atom": -2.213, "structure_is_from": "the Materials Project"}, {"formula": "BaGeO3", "space_group": "C2/c", "share_of_atoms": 0.049, "formation_energy_eV_per_atom": -2.502, "structure_is_from": "OQMD"}], "energy_above_that_mixture_meV_per_atom": -7}, "structure": {"cell": {"a": 15.949, "b": 11.693, "c": 5.088, "beta": 107.54}, "sites": [["Ba", "2a", 0, 0, 0], ["Ba", "4i", 0.281, 0, 0.2581], ["Ga", "4h", 0, 0.367, 0.5], ["Ga", "8j", 0.1371, 0.289, 0.1662], ["Ga", "8j", 0.1458, 0.1382, 0.6607], ["Ge", "2b", 0, 0.5, 0], ["O", "4i", 0.098, 0, 0.5259], ["O", "4i", 0.4375, 0, 0.625], ["O", "8j", 0.0696, 0.3851, 0.8954], ["O", "8j", 0.0843, 0.2567, 0.4394], ["O", "8j", 0.1408, 0.1473, 0.0165], ["O", "8j", 0.2388, 0.3653, 0.3264]], "relaxed_in": "r²SCAN", "before_relaxation": {"source": "a guess, made by putting other elements into another crystal's structure, and relaxing or resizing it with learned potentials", "space_group": "C2/m", "cell": {"a": 15.949, "b": 11.693, "c": 5.09, "beta": 107.61}, "sites": [["Ba", "2a", 0, 0, 0], ["Ba", "4i", 0.2813, 0, 0.2545], ["Ga", "4h", 0, 0.3667, 0.5], ["Ga", "8j", 0.1374, 0.2891, 0.1668], ["Ga", "8j", 0.146, 0.1381, 0.6614], ["Ge", "2b", 0, 0.5, 0], ["O", "4i", 0.0973, 0, 0.5287], ["O", "4i", 0.4376, 0, 0.6258], ["O", "8j", 0.0699, 0.3854, 0.8952], ["O", "8j", 0.0844, 0.2566, 0.4392], ["O", "8j", 0.1409, 0.1475, 0.0171], ["O", "8j", 0.2388, 0.3661, 0.3274]]}}, "notes_on_the_results": {"notes": ["Through its 8 O, Ba1 shares edges with 4 Ba and 4 Ga, and corners with 8 Ga. Through its 9 O, Ba2 shares edges with 3 Ba, 6 Ga and 1 Ge, and corners with 6 Ga and 1 Ge. Through its 6 O, Ga1 shares edges with 2 Ba, 1 Ga and 2 Ge, and corners with 6 Ga (Ga–O–Ga 118 to 135°). Through its 4 O, Ga2 shares an edge with 1 Ba, and corners with 3 Ba, 5 Ga (Ga–O–Ga 109 to 140°) and 1 Ge. Through its 4 O, Ga3 shares edges with 2 Ba, and corners with 2 Ba and 5 Ga (Ga–O–Ga 109 to 140°). Through its 6 O, Ge shares edges with 2 Ba and 4 Ga, and corners with 2 Ba and 4 Ga.", "The relaxed crystal is itself among the listed phases, one built by analogy with a form of Pb₃Ga₁₀GeO₂₀.", "No moments survive from a start with parallel spins.", "The band gap is indirect, from the zone-boundary point k = (1, 0, −0.5) to Γ. The least direct gap lies at Γ. Here k is in the reciprocal axes of the conventional cell."]}, "run_times": {"relaxation_and_ground_state": ["The learned potential PET-MAD, first guess at the structure, which DFT may not use (34 atoms): 18 s on 4 vCPUs (AMD EPYC).", "r²SCAN single point, 2 runs (34 atoms): 13 s (24 k-points, spin-polarised) and 19 s (96 k-points) on 16 vCPUs (AMD EPYC).", "r²SCAN relaxation (34 atoms, 24 k-points, 5 steps): 14 s on 16 vCPUs (AMD EPYC).", "r²SCAN single point with band energies, 2 runs (34 atoms, 24 k-points): 17 s (bands at 20 k-points) and 27 s (bands at 76 k-points) on 16 vCPUs (AMD EPYC).", "Together these used 25 vCPU-minutes."]}}